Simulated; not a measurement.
{"formula": "Cu2CrSe4", "space_group": "P-42m", "property": "band gap under pressure", "method": {"name": "r²SCAN+rVV10, from cells of slightly less and more volume with the shape and atoms relaxed, at 0 K", "program": "dft", "known_error": "In our tests of r²SCAN on nine mostly stiff crystals without moments, the gap's dE/d ln V was on average 1.0 eV from the measured one and its dE/dP 7 meV per GPa, though a soft crystal's error per GPa can be many times that."}, "notes": ["Its molecules, chains or layers are only weakly bound to one another, so the modulus, and any slope per GPa, is rough.", "The remaining notes are on the crystal's structure and ground state.", "r²SCAN+rVV10 puts Cu's and Ag's filled d levels too high, so such a compound's gap is typically 0.6 to 1.1 eV too narrow, and can close."], "caution": "Some of these results are doubtful; see the notes after them.", "values": {"gap_slope_with_pressure_meV_per_GPa": 12.0, "gap_slope_with_log_volume_eV": -0.31, "least_direct_gap_slope_with_log_volume_eV": 0.22, "hydrostatic_bulk_modulus_GPa": 26.1}, "structure": {"cell": {"a": 5.37, "c": 5.41}, "sites": [["Cu", "2e", 0.5, 0, 0], ["Cr", "1a", 0, 0, 0], ["Se", "4n", 0.2342, 0.2342, 0.258]], "relaxed_in": "r²SCAN+rVV10", "starting_structure": "a calculated one, made by putting other elements into a structure from the Materials Project or the Crystallography Open Database and relaxing it with the learned potential PET-OMat"}, "ground_state": {"method": "r²SCAN+rVV10", "program": "dft", "energy_above_hull_meV_per_atom": 152, "band_gap_eV": 0.19, "magnetic_order": "none"}, "notes_on_the_results": {"notes": ["With 1% less and more volume (steps of 0.01 in ln V), and the shape and atoms relaxed, the pressure changes by +0.27 and −0.25 GPa, which is a bulk modulus of 26.1 GPa. Each 1% of volume changes a by 0.17% and c by 0.65%.", "The r²SCAN+rVV10 gap changes by +3 meV when squeezed and by −3 meV when stretched, so dE/d ln V is −0.31 eV and dE/dP is 12.0 meV per GPa.", "The least direct gap changes by −2 meV when squeezed and by +3 meV when stretched, so its dE/d ln V is 0.22 eV and its dE/dP is −8.2 meV per GPa.", "A slope of under 1 eV in the volume is within the method's error, so even its sign is unsure.", "The remaining notes are on the crystal's structure and ground state.", "Another structure of this formula, one built by analogy with a form of Cu₂WSe₄, in space group I-42m, lies 8 meV per atom below the crystal."]}, "run_times": {"this_property": ["r²SCAN+rVV10 relaxation in a fixed cell, 5 runs (7 atoms, 250 k-points): from 9 s (1 step) to 12 s (3 steps) on 16 vCPUs (AMD EPYC), summing to 55 s.", "r²SCAN+rVV10 single point with band energies, 2 runs (7 atoms, 128 k-points, bands at 99 k-points): 20 to 21 s each on 4 vCPUs (AMD EPYC).", "Together these used 17 vCPU-minutes."]}}